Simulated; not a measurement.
{"formula": "Ca2Pt5Au5", "space_group": "Pmmm", "property": "relaxed structure and formation energy", "method": {"name": "r²SCAN", "program": "dft", "known_error": "On alloys and other crystals with few anions or none in our tests, it missed measured formation enthalpies by 0.05 eV per atom and volumes by 1.5% on average. Its competing phases and elements may have used any of our builds. Put on one zero, their energies agreed within 0.13 meV per atom in nine of ten, but about one magnetic run in fifty ended in another state."}, "notes": ["A learned potential took the relaxation's first steps, and DFT finished it. No distortion of lower symmetry was looked for, except any that an order of spins or orbitals brings, so the crystal may be unstable against one.", "The values with spin–orbit coupling rest on a further run, with no atom moved. All the others leave it out.", "The hull is built from a list of measured and predicted phases of these elements, in the same method. Most of those were relaxed by a learned potential and then loosely by DFT, which in a few left the potential's cell as it was.", "In our tests the cohesive energies of 22 transition metals missed by 0.4 eV per atom on average, and a compound carries its elements' errors in proportion.", "The states at the Fermi level are averaged over about 0.1 eV.", "A label such as Ca1 counts that element's sites, in the structure's order.", "The formation energy is relative to fcc Ca, fcc Pt and fcc Au.", "Our list of phases has no other structure of this formula, so none was compared."], "values": {"formation_energy_eV_per_atom": -0.511, "energy_above_hull_meV_per_atom": 25, "cohesive_energy_eV_per_atom": 4.65, "band_gap_eV": 0.0, "states_at_fermi_level_per_eV_per_atom": 0.38, "unenhanced_sommerfeld_coefficient_mJ_per_K2_per_mol_of_atoms": 0.9, "density_g_per_cm3": 14.61, "volume_Å3_per_atom": 19.33, "magnetic_order": "none", "formation_energy_with_spin_orbit_eV_per_atom": -0.506, "band_gap_with_spin_orbit_eV": 0.0, "states_at_fermi_level_with_spin_orbit_per_eV_per_atom": 0.42, "dimensions_of_bonding": 3, "is_polar": false, "nearest_neighbours_Å": {"Pt–Pt": 2.69, "Pt–Au": 2.74, "Ca–Au": 3.06}, "neighbours": {"Ca1": "10 Au (2 at 3.13, 4 at 3.18 and 4 at 3.53 Å) and 8 Pt at 3.57 Å", "Ca2": "6 Au (2 at 3.06 and 4 at 3.14 Å) and 12 Pt (8 at 3.51 and 4 at 3.53 Å)", "Pt1": "4 Pt at 2.69 Å, 4 Au at 2.77 Å and 4 Ca at 3.53 Å [distorted icosahedron]", "Pt2": "3 Pt (1 at 2.69, 1 at 2.70 and 1 at 2.72 Å), 5 Au (4 at 2.74 and 1 at 2.75 Å) and 4 Ca (2 at 3.51 and 2 at 3.57 Å) [distorted icosahedron]", "Au1": "4 Pt at 2.75 Å, 4 Au at 2.81 Å and 4 Ca at 3.53 Å [distorted icosahedron]", "Au2": "6 Pt (4 at 2.74 and 2 at 2.77 Å), 3 Au (2 at 3.09 and 1 at 3.17 Å) and 3 Ca (1 at 3.13 and 2 at 3.14 Å)", "Au3": "4 Pt at 2.74 Å, 5 Au (2 at 2.81, 2 at 3.09 and 1 at 3.30 Å) and 3 Ca (1 at 3.06 and 2 at 3.18 Å)"}, "lowest_mixture_of_other_formulas": [{"formula": "Ca3Pt7Au2", "space_group": "R-3m", "share_of_atoms": 0.5, "formation_energy_eV_per_atom": -0.798, "structure_is_from": "Alexandria"}, {"formula": "Au", "share_of_atoms": 0.333}, {"formula": "CaPt3", "space_group": "R-3m", "share_of_atoms": 0.167, "formation_energy_eV_per_atom": -0.824, "structure_is_by_analogy": true}], "energy_above_that_mixture_meV_per_atom": 25}, "structure": {"cell": {"a": 4.535, "b": 5.423, "c": 9.431}, "sites": [["Ca", "1a", 0, 0, 0], ["Ca", "1g", 0, 0.5, 0.5], ["Pt", "1d", 0.5, 0, 0.5], ["Pt", "4v", 0.5, 0.2512, 0.2544], ["Au", "1f", 0.5, 0.5, 0], ["Au", "2q", 0, 0, 0.3319], ["Au", "2r", 0, 0.5, 0.1752]], "relaxed_in": "r²SCAN", "before_relaxation": {"source": "a calculated one from the Alexandria database", "space_group": "Pmmm", "cell": {"a": 4.59, "b": 5.479, "c": 9.485}, "sites": [["Ca", "1a", 0, 0, 0], ["Ca", "1g", 0, 0.5, 0.5], ["Pt", "1d", 0.5, 0, 0.5], ["Pt", "4v", 0.5, 0.2523, 0.2556], ["Au", "1f", 0.5, 0.5, 0], ["Au", "2q", 0, 0, 0.3307], ["Au", "2r", 0, 0.5, 0.1753]]}}, "notes_on_the_results": {"notes": ["No lower state came from starting with parallel spins."]}, "run_times": {"relaxation_and_ground_state": ["The learned potential PET-MAD, first guess at the structure, which DFT may not use (12 atoms): 9 s on 4 vCPUs (Intel Xeon).", "r²SCAN single point, 4 runs (12 atoms): from 11 s (144 k-points, light settings) to 22 s (144 k-points, spin-polarised, light settings) on 4 vCPUs (AMD EPYC), summing to 66 s.", "r²SCAN single point (12 atoms, 392 k-points): 14 s on 16 vCPUs (Intel Xeon).", "r²SCAN relaxation, 2 runs (12 atoms): 18 s (392 k-points, 3 steps) and 20 s (180 k-points, 4 steps) on 16 vCPUs (Intel Xeon).", "r²SCAN single point with band energies (12 atoms, 180 k-points, bands at 192 k-points): 12 s on 16 vCPUs (AMD EPYC).", "r²SCAN single point with density of states (12 atoms, 96 k-points, 768-point k-mesh for the density of states): 34 s on 16 vCPUs (Intel Xeon).", "r²SCAN+SOC single point with density of states (12 atoms, 96 k-points, 768-point k-mesh for the density of states): 39 s on 16 vCPUs (AMD EPYC).", "Together these used 42 vCPU-minutes."]}}